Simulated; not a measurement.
{"formula": "Cr2SeS2", "space_group": "Immm", "property": "magnetocrystalline anisotropy and orbital moments", "method": {"name": "r²SCAN with spin–orbit coupling, in the projected form, by second variation", "program": "dft", "known_error": "On insulators with first-row d³ or high-spin d⁵ ions in our tests, it missed the measured anisotropy by up to 0.35 meV per magnetic atom. On eight of those in the DFT code, second variation missed by up to 0.13 meV, which was half of that crystal's measured value, and gave the wrong sign for one with a tiny anisotropy. r²SCAN has no unique form for spins that can tilt. On 60 random magnets with small cells, in the DFT code but with older PAW data and coarser k-meshes, the spin–orbit part in its multicollinear form, which we trust less, differed from the projected form's by a median of 21%, and had the other sign for 6. In the projected form, second variation came within 10% of self-consistent runs for 56 of the 58 of those that had both."}, "notes": ["The anisotropy is for 0 K, and includes the dipolar energy. We haven't tested the orbital moments against measurements.", "The remaining notes are on the crystal's structure and ground state.", "r²SCAN can choose the wrong magnetic order, or give one to a crystal that really has none."], "caution": "The crystal's structure or ground state is in some doubt; see the notes after the results.", "structure": {"cell": {"a": 3.529, "b": 4.752, "c": 11.324}, "sites": [["Cr", "4i", 0, 0, 0.1602], ["Se", "2b", 0, 0.5, 0.5], ["S", "4j", 0.5, 0, 0.3021]], "relaxed_in": "r²SCAN", "starting_structure": "a calculated one from the Alexandria database"}, "values": {"anisotropy_constant_MJ_per_m3": 0.29, "anisotropy_energy_meV_per_magnetic_atom": 0.086, "easy_axis": "b", "hard_axis": "c", "direction_is_clear_of_the_known_error": false, "orbital_moments_μB": {"spins along b": {"Cr": -0.006}, "spins along a": {"Cr": -0.013}}}, "ground_state": {"method": "r²SCAN", "program": "dft", "energy_above_hull_meV_per_atom": 91, "magnetic_order": "antiferromagnetic"}, "notes_on_the_results": {"notes": ["In the calculated order, spins are parallel out to 3.59 Å, and opposed in all of the Cr–Cr pairs at 3.63 Å and in none at 4.75 Å. The real crystal's pattern can be another.", "Spin–orbit coupling is added to the collinear state by second variation. In r²SCAN the spin moments within atomic spheres are Cr ±2.74, S ±0.11 μB. Without spin–orbit coupling, and on a rough k-mesh, the gap is about 0.6 eV.", "The easiest direction comes out as b. Spins along a cost 0.086 meV per magnetic atom more, and along c, the hardest, 0.150. The barrier between the first two is K = 0.289 MJ/m³, to within about 0.002 from the k-points and their smearing. In our tests on insulators semilocal functionals have missed by as much as this K, so which direction is easiest is in some doubt.", "In meV per magnetic atom, the energy along a less that along b is made of +0.096 from spin–orbit coupling in second variation and −0.011 from the dipolar fields between the atoms (without a sample's shape). Half the change in each element's spin–orbit energy is Cr +0.036, Se +0.059, S +0.000. That splits what two elements cause together equally between them, and would add up to the first part if second order were exact.", "Orbital moments are means over a site's atoms, projected on orthogonalised (Löwdin) atomic orbitals, in second variation, and positive where parallel to the atom's spin.", "The dipolar part is summed over the spin density of the run without spin–orbit coupling. It leaves out each atom's field on itself, taking an atom to be all the points that lie nearest to it. With touching spheres as the atoms, it would be −0.010 meV per magnetic atom, in place of −0.011.", "In its projected form, r²SCAN sees the spin density only along the direction that is being tested, so a tilt of the spins away from that direction has no exchange field.", "The finest k-mesh has 768 points, with a smearing of 0.05 eV. The directions are compared by their free energies at that smearing. The PAW data and the cutoff, of 528 eV, are the defaults of the DFT code.", "The remaining notes are on the crystal's structure and ground state.", "Without a U, the gap in r²SCAN of a compound with moments on an open d shell can be several times too narrow."]}, "run_times": {"this_property": ["r²SCAN single point (10 atoms, 96 k-points, spin-polarised): 13 s on 4 vCPUs (Intel Xeon).", "NumPy and SciPy, dipolar sum over the spin density: 4 s on 4 vCPUs (Intel Xeon).", "r²SCAN single point with force-theorem magnetic anisotropy, continued from the converged state (10 atoms, 96 k-points, 768-point k-mesh for the non-self-consistent bands, spin-polarised): 2.1 min on 4 vCPUs (Intel Xeon).", "Together these used 9.7 vCPU-minutes."]}}